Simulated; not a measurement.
{"formula": "Ag2Bi2SeS3", "space_group": "Imm2", "property": "spin–orbit splittings at the band edges", "method": {"name": "r²SCAN with spin–orbit coupling", "program": "dft", "known_error": "In our tests on 11 semiconductors with no atom heavier than tellurium, r²SCAN's split-off energies were typically 5% under the measured ones (in Carrier and Wei, arXiv:cond-mat/0403409), while its gaps are usually too narrow, and its spin splittings have had only one test against measurement (Sakano et al., arXiv:1205.3005)."}, "notes": ["The bands, and so the gap, were made self-consistent with spin–orbit coupling, with no atom moved.", "The remaining notes are on the crystal's structure and ground state.", "r²SCAN puts Cu's and Ag's filled d levels too high, so such a compound's gap is typically 0.6 to 1.1 eV too narrow, and can close.", "With spin–orbit coupling a gap in r²SCAN is usually too narrow, so it needn't be nearer the real one than the gap without."], "values": {"r²SCAN_gap_without_the_coupling_eV": 0.32, "r²SCAN_gap_with_the_coupling_eV": 0.0}, "structure": {"cell": {"a": 5.582, "b": 5.706, "c": 11.679}, "sites": [["Ag", "2a", 0, 0, 0], ["Ag", "2b", 0, 0.5, 0.2339], ["Bi", "2a", 0, 0, 0.4938], ["Bi", "2b", 0, 0.5, 0.7462], ["Se", "2a", 0, 0, 0.7532], ["S", "2a", 0, 0, 0.2587], ["S", "2b", 0, 0.5, 0.5105], ["S", "2b", 0, 0.5, 0.9956]], "relaxed_in": "r²SCAN", "starting_structure": "a calculated one from the Materials Project"}, "ground_state": {"method": "r²SCAN", "program": "dft", "energy_above_hull_meV_per_atom": 49, "magnetic_order": "none"}, "notes_on_the_results": {"notes": ["With the coupling any gap is under 0.05 eV in this functional, so there are no band edges to tell of.", "The remaining notes are on the crystal's structure and ground state.", "Spin–orbit coupling takes the ground state's density of states at the Fermi level from 0.00 to 0.03 per eV per atom."]}, "run_times": {"this_property": ["r²SCAN+SOC single point with band energies (8 atoms, 75 k-points, with a search for the band edges over many further k-points): 35 s on 16 vCPUs (AMD EPYC)."]}}